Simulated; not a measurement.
{"formula": "C15H17BrO3S", "space_group": "P-1", "property": "orbital make-up of the electronic states", "method": {"name": "r²SCAN+rVV10, with Löwdin's projections of the states", "program": "our DFT code", "known_error": "In our tests on 61 crystals, our DFT code and VASP agreed within 0.05 eV on a centre and 1 point on a share nine times in ten, but another choice of orbitals often changes a share by 10 to 60% of itself, and typically moves a centre by 0.1 eV, or by 0.3 for an early metal's d and 0.7 for a metal's p."}, "notes": ["Our DFT code projects the states on free atoms' orbitals, made orthogonal by Löwdin's method, and our own script averages over energy, so counts and shares are approximate.", "A shell's centre is the mean energy of the middle 80% of its filled states, over all its element's atoms, and its marks are the means around their 10% and 90% points. Its count includes its share of the bonds, so a formally empty shell has one too.", "Energies are from the valence-band top, and states are counted down to −12 eV. A shell may have gaps between its marks, so its centre is a mean and needn't be a level. Weight in a distant band can pull a mark far out, and the centre too.", "The shares of the highest filled and the lowest empty state are means over any states that are degenerate with them. Those within 0.3 eV can differ, since a flatter band nearby can outweigh that state.", "The rest of the states lies in shells that aren't named, such as most elements' outer s, or in no orbital, as between the atoms.", "These states are calculated without spin–orbit coupling, which would split Br 4p.", "The remaining notes are on the crystal's structure and ground state.", "In a crystal of molecules, the gap in r²SCAN+rVV10 was typically 35 to 45% narrower than by G₀W₀ in our tests."], "caution": "Some of these results are doubtful; see the notes after them.", "structure": {"cell": {"a": 6.221, "b": 8.067, "c": 14.271, "alpha": 98.03, "beta": 97.26, "gamma": 95.71}, "sites": [["C", "2i", 0.0092, 0.2018, 0.4073], ["C", "2i", 0.052, 0.7351, 0.0972], ["C", "2i", 0.0485, 0.0194, 0.3764], ["C", "2i", 0.0741, 0.7136, 0.1964], ["C", "2i", 0.0941, 0.803, 0.9442], ["C", "2i", 0.1099, 0.2839, 0.0951], ["C", "2i", 0.1109, 0.3831, 0.791], ["C", "2i", 0.1512, 0.3527, 0.943], ["C", "2i", 0.1805, 0.8151, 0.0395], ["C", "2i", 0.1873, 0.45, 0.7088], ["C", "2i", 0.2162, 0.3094, 0.4594], ["C", "2i", 0.2377, 0.3649, 0.0379], ["C", "2i", 0.2347, 0.0155, 0.3165], ["C", "2i", 0.3999, 0.3034, 0.3983], ["C", "2i", 0.4437, 0.122, 0.3685], ["H", "2i", 0.0494, 0.7454, 0.6565], ["H", "2i", 0.0564, 0.4318, 0.6488], ["H", "2i", 0.1005, 0.0539, 0.6639], ["H", "2i", 0.0944, 0.9603, 0.4393], ["H", "2i", 0.1203, 0.7947, 0.5475], ["H", "2i", 0.1681, 0.2904, 0.1704], ["H", "2i", 0.186, 0.0581, 0.2479], ["H", "2i", 0.1835, 0.4398, 0.4784], ["H", "2i", 0.2453, 0.5841, 0.7295], ["H", "2i", 0.2688, 0.2633, 0.5263], ["H", "2i", 0.3251, 0.3868, 0.6879], ["H", "2i", 0.3399, 0.8823, 0.0674], ["H", "2i", 0.3561, 0.3618, 0.3346], ["H", "2i", 0.3952, 0.4346, 0.0672], ["H", "2i", 0.4289, 0.8825, 0.6775], ["H", "2i", 0.4507, 0.623, 0.5627], ["H", "2i", 0.5017, 0.0687, 0.4323], ["O", "2i", 0.2477, 0.4247, 0.875], ["O", "2i", 0.3011, 0.7165, 0.364], ["O", "2i", 0.4841, 0.815, 0.233], ["S", "2i", 0.2935, 0.804, 0.2818], ["Br", "2i", 0.2625, 0.913, 0.8631]], "relaxed_in": "r²SCAN+rVV10", "starting_structure": "a measured one from the Crystallography Open Database"}, "values": {"filled_shells": {"C 2p": {"electrons_per_atom": 2.8, "centre_eV": -4.72, "lower_mark_eV": -8.9, "upper_mark_eV": -1.4}, "H 1s": {"electrons_per_atom": 0.7, "centre_eV": -5.05, "lower_mark_eV": -9.5, "upper_mark_eV": -2.3}, "O 2p": {"electrons_per_atom": 4.6, "centre_eV": -4.02, "lower_mark_eV": -7.8, "upper_mark_eV": -1.8}, "S 3p": {"electrons_per_atom": 1.6, "centre_eV": -7.02, "lower_mark_eV": -10.1, "upper_mark_eV": -4.3}, "Br 4p": {"electrons_per_atom": 5.0, "centre_eV": -2.34, "lower_mark_eV": -5.3, "upper_mark_eV": -0.9}}, "shares_within_0.3_eV_of_the_valence_band_top_percent": {"C 2p": 76, "Br 4p": 18, "O 2p": 3, "H 1s": 2, "the rest": 1}, "shares_within_0.3_eV_of_the_conduction_band_bottom_percent": {"C 2p": 84, "O 2p": 5, "H 1s": 4, "S 3p": 1, "the rest": 6}, "shares_of_the_highest_filled_state_percent": {"C 2p": 72, "Br 4p": 23, "O 2p": 3, "H 1s": 1, "the rest": 1}, "shares_of_the_lowest_empty_state_percent": {"C 2p": 86, "H 1s": 4, "O 2p": 4, "S 3p": 1, "the rest": 5}}, "ground_state": {"method": "r²SCAN+rVV10", "program": "our DFT code", "energy_above_hull_meV_per_atom": 179, "magnetic_order": "none"}, "notes_on_the_results": {"notes": ["What a shell has below the lowest energy that is counted, as in the 2s bands of N, O and F, is left out, so its count can be short. That limit may run through a band here, so the marks and centres of S 3p may depend on it."]}, "run_times": {"this_property": ["Our DFT code, r²SCAN+rVV10 single point with density of states (74 atoms, 48 k-points, 252-point k-mesh for the density of states): 1.9 min on 16 vCPUs (AMD EPYC)."]}}